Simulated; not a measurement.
{"formula": "Ag2Mg2AsO6", "space_group": "C2/m", "property": "magnetic ground state among collinear orders", "method": {"name": "r²SCAN", "program": "dft", "known_error": "On oxides and halides that come out as metals without a U in our tests, it told rightly whether a magnet has a net moment or is an antiferromagnet in 25 of 44, and gave moments to 32 of 38 that have no magnetic order. Its competing phases and elements may have used any of our builds. Put on one zero, their energies agreed within 0.13 meV per atom in nine of ten, but about one magnetic run in fifty ended in another state."}, "notes": ["The moments are spins alone, and a site's is that within a sphere whose radius is about 0.4 of its atom's shortest bond.", "A label such as O1 counts that element's sites, in the structure's order.", "Without a U, r²SCAN can turn an insulating oxide or halide with moments into a metal.", "r²SCAN can give a metal moments that are too large, or that the real one lacks, and can choose the wrong order."], "caution": "Some of these results are doubtful; see the notes after them.", "values": {"magnetic_order": "ferromagnetic", "kind_of_order_is_decided_in_this_method": false, "net_moment_μB_per_formula_unit": 0.84, "magnetisation_T": 0.073, "site_moments_μB": {"Ag": 0.17, "O1": 0.08, "O2": 0.07}, "spin_polarisation_at_fermi_level_percent": -15, "list_of_orders": [{"order": "parallel spins", "energy_meV_per_magnetic_atom": 0}, {"order": "no moments", "energy_meV_per_magnetic_atom": 8.3}]}, "structure": {"cell": {"a": 5.161, "b": 8.991, "c": 5.766, "beta": 93.48}, "sites": [["Ag", "4g", 0, 0.1577, 0], ["Mg", "4h", 0, 0.3367, 0.5], ["As", "2c", 0, 0, 0.5], ["O", "4i", 0.2788, 0, 0.3274], ["O", "8j", 0.1612, 0.1525, 0.6767]], "relaxed_in": "r²SCAN", "starting_structure": "a calculated one from the Alexandria database"}, "ground_state": {"method": "r²SCAN", "program": "dft", "energy_above_hull_meV_per_atom": 88}, "notes_on_the_results": {"notes": ["By their coarse meshes of k-points, the list's energies can be several meV off.", "The polarisation is averaged over about 0.1 eV, and is negative since it favours the minority spin.", "The magnetic order is undecided, since a rougher run with opposed spins, which are slight within the atomic spheres, ended near or below parallel spins and wasn't followed up. The values are for the lowest of the other states.", "No state is clearly lower than this one, of those found from 13 collinear starts. The list's distances and energies, per Ag, are from rougher runs with fewer k-points, on the structure relaxed from parallel spins. With the two compared states relaxed and with the full k-points, the best other state lies 7.7 meV per Ag higher. One rougher run, whose opposed spins are slight within the atomic spheres, ended 2.7 meV per Ag above parallel spins, and isn't counted among the other states. So parallel spins may lead by less or not at all.", "The ground state's Fermi level lies about 0.5 eV below a gap of about 1.9 eV, with 1 hole between them for every 11 atoms. It isn't a half-metal: the majority spin has a gap of 2.32 eV, but the Fermi level lies 0.13 eV below it."]}}